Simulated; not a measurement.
{"title": "On MgF₂(110), one Mg atom takes 1 HCOO in exchange for the surface's halide", "sort": "ligand exchange", "process": "A model of a step in thermal atomic layer etching. Materials and reagents are varied systematically, so this pair needn't be a known or workable etch.", "surface": "MgF₂(110). The reacting atom is one of the top Mg atoms, chosen for its low coordination. It starts with 5 F as neighbours, of which no F is terminal.", "notation": "Each energy is that of its equation's right side less the left, so it's negative where energy is released. What isn't in square brackets is a gas.", "series": [{"series": "On fluorides and fluorinated surfaces, a metal atom takes 1 HCOO in exchange for the surface's halide", "what_changes": "the surface", "here": "MgF₂(110)"}, {"series": "On the (110) face of a rutile difluoride, a metal atom takes 1 HCOO in exchange for the surface's halide", "what_changes": "the compound", "here": "MgF₂"}, {"series": "On MgF₂(110), one Mg atom takes 1 of an anionic ligand in exchange for the surface's halide", "what_changes": "the ligand", "here": "HCOO"}, {"series": "On MgF₂(110), one Mg atom takes one HCOO after another", "what_changes": "their number", "here": 1}], "method": {"slab": "The slab was cut from the crystal, at r²SCAN+rVV10's lattice, as a stoichiometric and nonpolar one whose ending the learned potential PET-MAD chose. Both its sides were relaxed in r²SCAN+rVV10 before its lowest atoms were held. For this record DFT relaxed all but the 40 held atoms of the slab's 144 (Mg₄₈F₉₆), in a periodic cell of 13.02 by 13.78 Å at 62° (1.58 nm²) that is 30 Å high.", "dft": "Plane-wave PAW DFT in our DFT code, with a cutoff of 570 eV (around which the plane waves fade out), the Γ point alone, Gaussian smearing of 0.02 eV and a dipole correction. Each gas is one molecule in a box, at the same cutoff. Structures were converged on r²SCAN+rVV10's own forces, to 0.03 eV/Å unless a doubt says otherwise, by our optimiser, in which a learned potential only chooses the next point. Each energy is then a single point with a search for lower electronic states, magnetic ones included. The values in HSE06-D3(BJ), rev-vdW-DF2, RPBE and ωB97M-V are such single points on r²SCAN+rVV10's structures, and not those methods' own minima or saddles. RPBE has no dispersion term, so can put a state that dispersion binds, as it does a large adsorbed molecule, far too high.", "search": "Each changed surface was searched with the potential PET-MAD-S 1.6, learned from r²SCAN without spin, with D3(BJ) added, in 144 to 528 relaxations from random starts, short hot dynamics, ligands placed anew and hops of anions. Only forms in which every ligand is whole and bonded to the reacting atom, and no other metal atom has moved by over 1.6 Å, were counted. Those counts include a deeper search, from new starts and with more moves of anions, for the surface without its Mg atom and 2 F. The vacancy was also searched without the limit on moves. Molecules' shapes and spins were searched with the learned potential OrbMol-v2. DFT relaxed the lowest one or few of each, and its own lowest is given. A lower form may exist.", "crystal": "The bulk crystal is MgF₂ in the space group P4_2/mnm, relaxed in r²SCAN+rVV10, with a 5×5×7 mesh of k-points."}, "known_errors": ["This sort missed our check against the temperatures at which chlorosilanes and TiCl₄ begin to etch fluoride powders, which tests only an order. Over 17 cases, the energy of an atom's whole removal from one flat face in r²SCAN+rVV10 put 28 of 38 like pairs (74%) in the measured order, where the mark was 75% and chance gives 50%. Those cases rest on seven slabs, and no other ligand or sort of surface was tested.", "A search with twice the effort and another seed led DFT to a form of one of the changed surfaces over 0.1 eV lower in 11 of 46 repeated cases (by up to 1.33 eV). Those repeats were made without any deeper search. On halides, slabs with 1.5 to 2.1 times the atoms changed 12 cases' energies by 0.076 eV on average (2.1% of their mean size), and by at most 0.22. VASP, on the same structures and where it found the same total moments, changed 26 cases' energies by 0.035 eV on average (1.3% of their mean size), and by at most 0.18. A finer k-mesh changed 24 cases' energies by 0.007 eV on average (0.2% of their mean size), and by at most 0.08.", "With two or more ligands on the atom, one search alone can miss a far lower form. ", "Molecules and crystals passed our check of the changes between like cases, against measured or tabulated enthalpies, which include the vibrations that these energies lack. r²SCAN+rVV10's mean errors, with their shares of the enthalpies' mean size, were 0.17 eV (5%) for 19 sublimations of halides, 0.10 eV (9%) for 13 gaseous dimers and adducts, 0.31 eV (33%) for 9 gas reactions that each exchange two to four F for Cl (half of it from InF₃ alone) and 0.33 eV (35%) for 4 reactions that form gaseous acetylacetonates. In the first two groups its values mostly lie above the enthalpies. On r²SCAN+rVV10's structures the four shares were 4, 8, 50 and 52% in HSE06-D3(BJ); 11, 10, 39 and 46% in rev-vdW-DF2; 43, 42, 41 and 53% in RPBE; 4, 5, 35 and 24% in ωB97M-V.", "Energies are electronic ones, extrapolated to no smearing, with no zero-point, thermal or entropy terms and no spin–orbit coupling. They hold for this slab and coverage, and the slab's size wasn't varied for this case.", "These are differences between minima. No barrier was calculated, nor any decomposition of the ligands, and each gas is the one written molecule, though some would condense or form larger ones."], "values": [{"quantity": "energy to take up the last ligand from its acid", "definition": "[the starting surface] + HCOOH → [the surface with 1 HCOO on its Mg atom and 1 F fewer] + HF", "eV": {"r²SCAN+rVV10": -0.38, "HSE06-D3(BJ)": -0.38, "rev-vdW-DF2": -0.28, "RPBE": 0.1, "ωB97M-V": -0.42}, "agreement": "The 4 methods with dispersion agree on the sign, and span 0.14 eV, or 37% of r²SCAN+rVV10's value. RPBE, without dispersion, has the opposite sign to r²SCAN+rVV10."}, {"quantity": "energy for the atom to leave with its ligands", "definition": "[the surface with 1 HCOO on its Mg atom and 1 F fewer] → [the surface without its Mg atom and 2 F] + MgF(HCOO)", "eV": {"r²SCAN+rVV10": 6.14, "HSE06-D3(BJ)": 5.87, "rev-vdW-DF2": 5.34, "RPBE": 3.95, "ωB97M-V": 5.95}, "agreement": "The 4 methods with dispersion agree on the sign, and span 0.80 eV, or 13% of r²SCAN+rVV10's value. RPBE, without dispersion, has the same sign as r²SCAN+rVV10."}, {"quantity": "energy for the atom to leave as its plain halide", "definition": "[the starting surface] → [the surface without its Mg atom and 2 F] + MgF₂", "eV": {"r²SCAN+rVV10": 6.21, "HSE06-D3(BJ)": 5.95, "rev-vdW-DF2": 5.42, "RPBE": 4.37, "ωB97M-V": 5.95}, "agreement": "The 4 methods with dispersion agree on the sign, and span 0.79 eV, or 13% of r²SCAN+rVV10's value. RPBE, without dispersion, has the same sign as r²SCAN+rVV10."}, {"quantity": "energy of the whole removal from this site", "definition": "[the starting surface] + HCOOH → [the surface without its Mg atom and 2 F] + MgF(HCOO) + HF", "eV": {"r²SCAN+rVV10": 5.76, "HSE06-D3(BJ)": 5.49, "rev-vdW-DF2": 5.06, "RPBE": 4.05, "ωB97M-V": 5.52}, "agreement": "The 4 methods with dispersion agree on the sign, and span 0.70 eV, or 12% of r²SCAN+rVV10's value. RPBE, without dispersion, has the same sign as r²SCAN+rVV10."}, {"quantity": "energy of the vacancy's healing", "definition": "[the surface without its Mg atom and 2 F] → [the surface without its Mg atom and 2 F, with its other metal atoms free to change sites]", "eV": {"HSE06-D3(BJ)": -0.99, "rev-vdW-DF2": -1.0, "RPBE": -0.99, "ωB97M-V": -1.03}}, {"quantity": "energy of the whole removal from the bulk crystal", "definition": "[one Mg atom's share of the bulk crystal] + HCOOH → MgF(HCOO) + HF", "eV": {"r²SCAN+rVV10": 3.92, "HSE06-D3(BJ)": 3.78, "rev-vdW-DF2": 3.45, "RPBE": 2.72, "ωB97M-V": 3.75}, "agreement": "The 4 methods with dispersion agree on the sign, and span 0.47 eV, or 12% of r²SCAN+rVV10's value. RPBE, without dispersion, has the same sign as r²SCAN+rVV10."}], "notes": ["The energies of leaving and removal are to the vacancy at the atom's own site. Adding the energy of healing gives them once its neighbours have moved."], "states": {"about": "All of these are r²SCAN+rVV10's, unless a key names another method. An atom's number is its place in the cell, and a bonded neighbour is any atom within about 1.3 times the sum of the covalent radii. A slab's gap and edges are those of the whole thin slab at its k-points, surface states and underside included, so they aren't the material's own. Where a molecule has no bound empty level, its LUMO is a state of its box. The dipole is the whole cell's, and is positive where its positive end is on top. Numbers differ from state to state. Positions are those of the reacting atom, its ligands and their bonded neighbours, or of the atoms around a vacancy, with the vacuum along +z.", "each": [{"state": "the starting surface", "formula": "Mg₄₈F₉₆", "bonded_neighbours_Å": {"Mg47": "F111 1.91, F96 1.96, F128 1.96, F121 1.96, F118 1.96"}, "bonds_that_tie_it_to_the_surface_Å": {"Mg47": [1.91, 1.96, 1.96, 1.96, 1.96]}, "bader_charges_e": {"Mg47": 1.8}, "gap_eV": {"r²SCAN+rVV10": 6.8, "HSE06-D3(BJ)": 8.13}, "band_edges_from_the_vacuum_eV": {"r²SCAN+rVV10": {"highest_filled": -9.19, "lowest_empty": -2.39}, "HSE06-D3(BJ)": {"highest_filled": -10.33, "lowest_empty": -2.2}}, "dipole_e_Å": 0.01, "positions_Å": "Mg47 3.25 3.04 13.72; F96 2.03 4.55 13.90; F111 3.25 3.04 11.81; F118 4.48 1.52 13.90; F121 4.49 4.55 13.90; F128 2.03 1.52 13.91"}, {"state": "the surface with 1 HCOO on its Mg atom and 1 F fewer", "formula": "Mg₄₈CHO₂F₉₅", "bonded_neighbours_Å": {"Mg47": "F121 2.00, F118 2.00, F111 2.01, F96 2.02, F128 2.02, O146 2.04"}, "bonds_that_tie_it_to_the_surface_Å": {"Mg47": [2.0, 2.0, 2.01, 2.02, 2.02]}, "ligands'_bonds_to_metal_atoms_Å": ["HCOO: O144–Mg20 2.08, O144–Mg22 2.08, O146–Mg47 2.04"], "rise_from_its_starting_place_Å": 0.15, "bader_charges_e": {"Mg47": 1.79, "O144": -1.39, "O146": -1.3, "sum over the ligands": -0.87}, "gap_eV": {"r²SCAN+rVV10": 6.05, "HSE06-D3(BJ)": 7.21}, "band_edges_from_the_vacuum_eV": {"r²SCAN+rVV10": {"highest_filled": -8.19, "lowest_empty": -2.14}, "HSE06-D3(BJ)": {"highest_filled": -9.15, "lowest_empty": -1.94}}, "dipole_e_Å": 0.22, "positions_Å": "Mg20 -0.02 1.48 13.82; Mg22 -0.02 4.60 13.82; Mg47 3.15 3.04 13.87; F96 1.95 4.65 13.63; F111 3.28 3.04 11.86; F118 4.44 1.51 13.95; F121 4.44 4.56 13.95; F128 1.95 1.43 13.63; O144 0.26 3.04 15.17; C145 1.21 3.04 16.04; O146 2.42 3.04 15.78; H147 0.90 3.04 17.10"}, {"state": "HCOOH", "formula": "CH₂O₂", "bonded_neighbours_Å": {"H1": "O2 0.97"}, "bader_charges_e": {"H1": 0.59, "O4": -1.21}}, {"state": "HF", "formula": "HF", "bonded_neighbours_Å": {"H1": "F2 0.92"}, "bader_charges_e": {"H1": 0.72, "F2": -0.72}}, {"state": "the surface without its Mg atom and 2 F", "formula": "Mg₄₇F₉₄", "other_starts_relaxed_by_dft_lie_higher_by_eV": [0.09, 0.3], "bonded_neighbours_Å": {"F109": "Mg31 1.88, Mg29 1.89", "F94": "Mg47 1.87, Mg22 1.88", "F116": "Mg46 1.85, Mg34 1.88", "F125": "Mg20 1.86, Mg46 1.88", "Mg47": "F94 1.87, F131 1.89, F112 1.94, F97 2.03, F121 2.07", "Mg36": "F130 1.87, F131 1.88, F117 1.92, F119 2.04, F118 2.06", "Mg22": "F94 1.88, F127 1.89, F96 1.94, F126 1.98, F95 2.09", "Mg20": "F125 1.86, F133 1.90, F124 1.94, F126 1.99, F93 2.02"}, "gap_eV": {"r²SCAN+rVV10": 6.23, "HSE06-D3(BJ)": 7.53}, "dipole_e_Å": 0.28, "positions_Å": "Mg20 -0.02 1.34 13.72; Mg22 0.05 4.73 13.71; Mg36 6.48 4.38 13.76; Mg47 3.29 5.99 13.79; F94 1.91 4.73 13.98; F109 3.29 3.06 11.81; F116 4.62 1.34 13.96; F125 1.82 1.34 13.99"}, {"state": "MgF(HCOO)", "formula": "MgCHO₂F", "bonded_neighbours_Å": {"Mg1": "F2 1.75, O3 2.00, O5 2.00, C4 2.29"}, "bader_charges_e": {"Mg1": 1.76, "F2": -0.89, "O3": -1.32, "O5": -1.32}, "homo_lumo_gap_eV": {"r²SCAN+rVV10": 6.38, "HSE06-D3(BJ)": 7.78}, "positions_Å": "Mg1 8.43 9.18 8.21; F2 9.37 10.64 8.44; O3 7.88 7.73 6.95; C4 7.20 7.27 7.92; O5 7.20 7.84 9.05; H6 6.62 6.35 7.77"}, {"state": "MgF₂", "formula": "MgF₂", "bonded_neighbours_Å": {"Mg1": "F3 1.74, F2 1.74"}, "bader_charges_e": {"Mg1": 1.78, "F3": -0.89}}, {"state": "the surface without its Mg atom and 2 F, with its other metal atoms free to change sites", "formula": "Mg₄₇F₉₄", "bonded_neighbours_Å": {"Mg22": "F95 1.91, F110 1.92, F120 1.97, F117 1.98, F127 1.99", "F110": "Mg22 1.92, Mg29 1.98, Mg31 1.99", "F117": "Mg46 1.95, Mg22 1.98, Mg34 2.05", "F95": "Mg22 1.91, Mg47 1.91", "F127": "Mg46 1.99, Mg22 1.99, Mg20 2.01", "F120": "Mg22 1.97, Mg47 1.97, Mg36 1.98", "Mg20": "F94 1.87, F133 1.90, F126 1.96, F93 2.01, F127 2.01", "Mg24": "F97 1.87, F128 1.90, F100 1.96, F99 2.01, F98 2.01"}, "gap_eV": {"r²SCAN+rVV10": 6.66, "HSE06-D3(BJ)": 7.96}, "dipole_e_Å": 0.46}]}, "run_times": ["r²SCAN+rVV10 relaxation in our DFT code, with the learned potential PET-MAD choosing the steps, 6 runs (141 to 147 atoms): 34 to 83 s each on 16 vCPUs (AMD EPYC).", "r²SCAN+rVV10 single point in our DFT code, with a search for lower electronic states, 6 runs (141 to 147 atoms): 56 to 136 s each on 16 vCPUs (AMD EPYC).", "search for low forms with the learned potential PET-MAD and D3(BJ), 5 runs (141 to 147 atoms): 1,390 to 3,923 s each on 16 vCPUs (AMD EPYC, Intel Xeon).", "search for low forms with the learned potential PET-MAD and D3(BJ) (144 atoms): 3,133 s on 32 vCPUs (AMD EPYC).", "rev-vdW-DF2 single point in our DFT code, with a search for lower electronic states, 4 runs (141 to 147 atoms): 37 to 132 s each on 16 vCPUs (AMD EPYC, Intel Xeon).", "RPBE single point in our DFT code, with a search for lower electronic states, 4 runs (141 to 147 atoms): 31 to 95 s each on 16 vCPUs (AMD EPYC, Intel Xeon).", "HSE06-D3(BJ) single point in our DFT code, with a search for lower electronic states, 2 runs (144 to 147 atoms): 17 to 18 s each on one H100.", "ωB97M-V single point in our DFT code, with a search for lower electronic states, 3 runs (141 to 144 atoms): 32 to 34 s each on one H200.", "ωB97M-V single point in our DFT code, with a search for lower electronic states (147 atoms): 45 s on one H100.", "search for a molecule's low forms with the learned potential OrbMol-v2, 4 runs (2 to 6 atoms): 11 to 19 s each on 8 vCPUs (AMD EPYC).", "r²SCAN+rVV10 relaxation of a molecule in our DFT code, with the learned potential OrbMol-v2 choosing the steps, 4 runs (2 to 6 atoms): 12 to 35 s each on 16 vCPUs (AMD EPYC).", "r²SCAN+rVV10 single point of a molecule in our DFT code, with a search for lower electronic states, 4 runs (2 to 6 atoms): 31 to 44 s each on 8 vCPUs (AMD EPYC).", "rev-vdW-DF2 single point of a molecule in our DFT code, with a search for lower electronic states, 4 runs (2 to 6 atoms): 17 to 38 s each on 8 vCPUs (AMD EPYC).", "RPBE single point of a molecule in our DFT code, with a search for lower electronic states, 4 runs (2 to 6 atoms): 9 to 36 s each on 8 vCPUs (AMD EPYC).", "HSE06-D3(BJ) single point of a molecule in our DFT code, with a search for lower electronic states, 4 runs (2 to 6 atoms): 19 to 44 s each on 8 vCPUs (AMD EPYC).", "ωB97M-V single point of a molecule in our DFT code, with a search for lower electronic states, 3 runs (2 to 5 atoms): 62 to 72 s each on 8 vCPUs (AMD EPYC).", "HSE06-D3(BJ) single point in our DFT code, with a search for lower electronic states, 2 runs (141 atoms): 14 to 17 s each on one H200.", "a run of our DFT code that needed more memory (6 atoms): 79 s on 8 vCPUs (AMD EPYC).", "ωB97M-V single point of a molecule in our DFT code, with a search for lower electronic states (6 atoms): 116 s on 16 vCPUs (Intel Xeon).", "r²SCAN+rVV10 single point of the bulk crystal in our DFT code, with a search for lower electronic states (6 atoms): 4 s on 16 vCPUs (AMD EPYC).", "rev-vdW-DF2 single point of the bulk crystal in our DFT code, with a search for lower electronic states (6 atoms): 4 s on 16 vCPUs (AMD EPYC).", "RPBE single point of the bulk crystal in our DFT code, with a search for lower electronic states (6 atoms): 3 s on 16 vCPUs (AMD EPYC).", "HSE06-D3(BJ) single point of the bulk crystal in our DFT code, with a search for lower electronic states (6 atoms): 53 s on 16 vCPUs (AMD EPYC).", "ωB97M-V single point of the bulk crystal in our DFT code, with a search for lower electronic states (6 atoms): 18 s on one H200."]}